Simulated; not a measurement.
{"formula": "YAg3S3", "space_group": "R-3", "property": "orbital make-up of the electronic states", "method": {"name": "r²SCAN, with Löwdin's projections of the states", "program": "our DFT code", "known_error": "In our tests on 61 crystals, our DFT code and VASP agreed within 0.05 eV on a centre and 1 point on a share nine times in ten, but another choice of orbitals often changes a share by 10 to 60% of itself, and typically moves a centre by 0.1 eV, or by 0.3 for an early metal's d and 0.7 for a metal's p."}, "notes": ["Our DFT code projects the states on free atoms' orbitals, made orthogonal by Löwdin's method, and our own script averages over energy, so counts and shares are approximate.", "A shell's centre is the mean energy of the middle 80% of its filled states, over all its element's atoms, and its marks are the means around their 10% and 90% points. Its count includes its share of the bonds, so a formally empty shell has one too.", "Energies are from the valence-band top, and states are counted down to −12 eV, or −17 for Y 4d and S 3p. A shell may have gaps between its marks, so its centre is a mean and needn't be a level. Weight in a distant band can pull a mark far out, and the centre too.", "The shares of the highest filled and the lowest empty state are means over any states that are degenerate with them. Those within 0.3 eV can differ, since a flatter band nearby can outweigh that state.", "The d shell of Y is wide enough to take in part of the neighbours' states, so its weight in the filled states can be too high.", "The remaining notes are on the crystal's structure and ground state.", "r²SCAN puts Cu's and Ag's filled d levels too high, so such a compound's gap is typically 0.6 to 1.1 eV too narrow, and can close."], "caution": "Some of these results are doubtful; see the notes after them.", "structure": {"cell": {"a": 7.231, "c": 19.926}, "sites": [["Ag", "18f", 0.0065, 0.2448, 0.1162], ["Y", "6c", 0, 0, 0.3368], ["S", "18f", 0.0065, 0.388, 0.9207]], "relaxed_in": "r²SCAN", "starting_structure": "a calculated one from the Alexandria database"}, "values": {"filled_shells": {"Ag 4d": {"electrons_per_atom": 9.8, "centre_eV": -3.43, "lower_mark_eV": -4.7, "upper_mark_eV": -1.7}, "Y 4d": {"electrons_per_atom": 1.8, "centre_eV": null, "lower_mark_eV": null, "upper_mark_eV": -0.9}, "S 3p": {"electrons_per_atom": 4.9, "centre_eV": -2.73, "lower_mark_eV": -5.0, "upper_mark_eV": -0.5}}, "shares_within_0.3_eV_of_the_valence_band_top_percent": {"S 3p": 65, "Ag 4d": 29, "Y 4d": 2, "the rest": 4}, "shares_within_0.3_eV_of_the_conduction_band_bottom_percent": {"Y 4d": 25, "S 3p": 16, "Ag 4d": 6, "the rest": 53}, "shares_of_the_highest_filled_state_percent": {"S 3p": 71, "Ag 4d": 21, "the rest": 7}, "shares_of_the_lowest_empty_state_percent": {"S 3p": 16, "Ag 4d": 9, "Y 4d": 3, "the rest": 72}}, "ground_state": {"method": "r²SCAN", "program": "our DFT code", "energy_above_hull_meV_per_atom": 31, "magnetic_order": "none"}, "notes_on_the_results": {"notes": ["Part of Y 4d lies far down, among the s bands, which pull its lower mark down to −11.9 eV, and can pull its centre too, which comes out at −3.83 eV, so neither is given as a value.", "The rest of the states lies in shells that aren't named, such as most elements' outer s, or in no orbital, as between the atoms. At the conduction-band bottom it is so large that the named shells are a poor description. Most metals' empty p shells aren't projected on, so their neighbours' counts and shares take in part of that weight.", "The remaining notes are on the crystal's structure and ground state.", "The crystal's relaxation moved far from the starting structure."]}, "run_times": {"this_property": ["Our DFT code, r²SCAN single point with density of states (14 atoms, 5×5×5 k-mesh, 10×10×10 k-mesh for the density of states): 28 s on 16 vCPUs (AMD EPYC)."]}}